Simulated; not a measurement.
{"formula": "MgAg2Zn6", "space_group": "Immm", "property": "Bader charges", "method": {"name": "r²SCAN, with Bader's analysis of the density", "program": "our DFT code", "known_error": "In our tests on over 100 crystals, our DFT code's and VASP's mean charges of an element differed by 0.01 e in the median, and by about 0.3 e at most, in perchlorates, where our DFT code's match a calculation with all the electrons."}, "notes": ["Sites are numbered by element in the order of the structure's list, and are given only where an element's atoms differ by 0.05 e or more.", "A Bader charge is not an oxidation state: in a salt it's usually smaller, and in an alloy it also counts how the atoms share the space.", "Our own script averages the atoms' charges, and gives any maximum of the density on a bond between two like atoms of a non-metal or metalloid to those atoms.", "Electrons between the atoms, as in an electride, count as an atom's unless the density has a maximum there."], "structure": {"cell": {"a": 2.941, "b": 7.393, "c": 13.181}, "sites": [["Mg", "2a", 0, 0, 0], ["Ag", "4j", 0.5, 0, 0.3514], ["Zn", "4h", 0, 0.1732, 0.5], ["Zn", "8l", 0, 0.3232, 0.3266]], "relaxed_in": "r²SCAN", "starting_structure": "a calculated one from the Alexandria database"}, "values": {"mean_charges_e": {"Mg": 1.56, "Ag": -0.25, "Zn": -0.18}, "charges_of_unlike_sites_e": {"Zn1": -0.29, "Zn2": -0.12}, "mean_basin_volumes_Å3": {"Mg": 6.3, "Ag": 18.0, "Zn": 16.8}}, "ground_state": {"method": "r²SCAN", "program": "our DFT code", "energy_above_hull_meV_per_atom": 64, "magnetic_order": "none"}, "run_times": {"this_property": ["Our DFT code, r²SCAN single point with Bader charges (9 atoms, 640 k-points): 30 s on 4 vCPUs (AMD EPYC)."]}}